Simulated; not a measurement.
{"material": "amorphous SiO₂/largely crystalline HfO₂ with an oxide layer of 75% La and 25% P", "family": "dipole layers between amorphous silica and largely crystalline hafnia", "design": {"dopant": "La", "codopant": "P", "share": 25}, "added_cations_1e14_per_cm2": {"La": 5.44, "P": 1.81}, "method": "Learned potentials made this structure. NEP89 quenched the two films, and PET-MAD relaxed them, and then, with every mass set to 25 u, melted the middle of the stack at 5000 K, held it at 3200 K for 4.5 ps, cooled it to 1400 K in 9 ps and then to 100 K, and relaxed it. r²SCAN at 500 eV (PAW, Γ point, dipole correction) then relaxed it for up to 12 steps, towards 0.12 eV/Å. Atoms tagged 0 stayed where the potentials put them, and those tagged 2 moved as one body. The undoped stacks' and crystalline oxides' values were calculated beforehand in the DFT code, with the same PAW files. A threshold shift is the vacuum step of a blank, which is the same stack with a layer of HfO₂, less this stack's. In trials with P alone, no chain of bonds joined the silica to the hafnia in 3 of 16 cells. The shift of such a cell is that of two separate faces with the oxide between them, and not of a bonded gate stack.", "check_against_measurements": "This method missed its check: for six elements, differences between mean shifts were 0.32 V off, where 0.25 was allowed and predicting no change gives 0.44. That supports a large change's direction, and not its size. The other quantities are unchecked. No measured shift was compared for P.", "limits": "There is no silicon channel, gate metal or fixed charge, and the layer was put at the interface by hand. The potentials have no explicit long-range electrostatics. PET-MAD's energies favour large dipoles more than r²SCAN's do, so it probably exaggerates differences between layers. The slab's free faces can set its gap. The melt's height is fixed by an assumed volume for each oxide, which the added thickness mostly repeats.", "note": "This is one small glass. Its step scatters from glass to glass by 0.6 to 1.2 V, depending on the layer, so only the mean of many is a prediction. A state's shares are as the DFT code divides it among the atoms, and another division would give other shares.", "zero_of_the_shifts": "The blank only adds HfO₂ to HfO₂, which should shift nothing, yet its vacuum step lies 0.26 ± 0.05 V from that of the stack with no layer, for an unknown cause. So the zero of these shifts is unsure by about that much, and those from the blank were mostly more negative than the measured ones.", "threshold_shift_of_all_cells_V": {"mean": -0.515, "standard_error": 0.074, "cells": 128, "mean_from_the_stack_with_no_layer": -0.25}, "r2SCAN": {"vacuum_step_hafnia_less_silica_eV": -0.668, "slab_gap_eV": 3.884, "highest_filled_state_shares": {"Si": 0.0, "O": 0.96, "Hf": 0.04, "La": 0.0, "P": 0.0}, "lowest_empty_state_shares": {"Si": 0.01, "O": 0.43, "Hf": 0.11, "La": 0.45, "P": 0.0}, "threshold_shift_V": -0.724, "largest_force_left_eV_per_angstrom": 0.243, "dopants": {"La": {"effective_coordination_number": 4.78, "oxygen_bond_angstrom": 2.371, "share_of_its_oxygens_on_Si": 0.24, "share_of_its_oxygens_on_Hf": 0.64}, "P": {"effective_coordination_number": 3.95, "oxygen_bond_angstrom": 1.541, "share_of_its_oxygens_on_Si": 0.38, "share_of_its_oxygens_on_Hf": 0.25}}, "Si_O_Si_bridges": 44, "oxygens_on_one_Si": 8, "O_O_bonds": 0}, "structure_from_the_learned_potentials": {"cell_angstrom": [10.5, 10.5, 30.0], "elements": "Si O O O O O O O O O Si Si O Si O O O O O Si O O Si Si Si O O Si O O O O O Si Si Si Si O O O Si O Si O O Si O Si O O O O O O O Si Si O O Si O Si Si O O Si O O O O O Si Hf Hf O Hf Hf O O O Hf O Hf O O O O O O O O O O O Hf Hf O O O O O O O O O O O Hf O O O Hf O Hf Hf O Hf O O Hf O Hf Hf O O Hf O O Hf O O Hf Hf O Hf O O O Hf O Hf O O Hf O O O O La O O La La O O O La O La O O P O La P O", "tags": "0100100000001111101000011001101000111101010101101010101100100110000111101112121222122222222111221122211212211212121112121222111221112121111212211111111111111111111111", "positions_angstrom": [[1.001, 0.464, 6.418], [0.675, 9.003, 10.119], [0.733, 9.462, 5.791], [10.414, 1.648, 6.076], [2.96, 9.539, 12.003], [9.079, 9.995, 8.755], [3.467, 5.588, 7.63], [7.79, 6.24, 5.43], [2.524, 7.428, 5.805], [0.857, 7.606, 7.743], [3.625, 1.691, 6.882], [9.263, 5.832, 6.012], [9.339, 1.66, 12.452], [2.74, 0.009, 13.255], [6.392, 2.031, 12.517], [9.848, 3.296, 14.6], [7.433, 6.772, 11.967], [1.061, 4.887, 7.979], [1.243, 0.642, 13.0], [0.24, 6.236, 8.372], [2.949, 3.075, 7.368], [9.174, 3.035, 8.109], [0.988, 7.881, 6.14], [0.999, 6.026, 13.167], [2.519, 3.901, 11.428], [4.939, 6.402, 5.482], [7.831, 2.153, 6.052], [0.402, 1.497, 11.901], [0.397, 6.422, 9.968], [4.55, 7.909, 7.562], [4.786, 1.488, 10.469], [6.599, 3.22, 8.109], [0.977, 0.293, 8.024], [2.572, 4.368, 8.242], [7.96, 2.409, 12.022], [0.107, 10.272, 9.295], [1.19, 7.614, 10.752], [7.399, 9.183, 10.712], [10.41, 6.859, 5.42], [5.171, 8.185, 12.024], [3.802, 6.824, 6.597], [7.858, 2.374, 10.416], [9.294, 2.764, 6.486], [7.852, 4.796, 9.799], [5.089, 1.95, 6.214], [6.825, 8.231, 11.928], [2.802, 4.159, 9.847], [7.906, 3.385, 9.087], [1.346, 2.819, 11.686], [3.947, 0.714, 8.115], [3.957, 1.192, 13.069], [9.305, 6.053, 7.637], [0.188, 0.936, 10.413], [6.349, 5.993, 7.592], [2.122, 5.186, 12.295], [4.826, 2.008, 11.969], [7.565, 9.588, 9.086], [6.233, 4.165, 5.655], [2.823, 7.473, 10.59], [6.339, 5.727, 5.985], [6.504, 0.295, 8.86], [4.946, 0.37, 9.298], [3.905, 8.585, 11.09], [2.498, 0.951, 5.97], [7.126, 8.416, 8.067], [6.422, 2.822, 6.522], [9.533, 4.225, 5.76], [0.83, 7.418, 12.325], [5.584, 7.012, 9.81], [4.075, 3.484, 11.954], [4.45, 9.473, 9.874], [5.906, 7.376, 8.297], [2.214, 8.397, 20.401], [8.649, 0.423, 20.302], [8.143, 3.636, 18.084], [8.859, 7.098, 24.151], [5.283, 5.809, 20.49], [1.855, 8.352, 22.567], [2.06, 4.306, 18.514], [1.858, 0.378, 22.762], [3.608, 9.764, 23.051], [5.358, 8.352, 22.569], [9.002, 7.725, 20.368], [0.111, 5.948, 24.575], [3.608, 3.141, 24.522], [8.858, 5.626, 22.765], [0.108, 8.388, 24.524], [5.356, 3.102, 22.566], [7.104, 3.14, 24.521], [7.107, 8.39, 24.526], [3.609, 0.701, 24.575], [3.085, 9.977, 14.698], [1.99, 1.793, 19.859], [5.464, 5.118, 18.664], [3.608, 4.513, 23.05], [0.108, 9.763, 23.053], [8.753, 6.002, 19.211], [10.238, 9.731, 20.907], [0.109, 3.14, 24.52], [7.107, 0.701, 24.58], [1.858, 3.103, 22.566], [5.795, 8.446, 18.039], [3.631, 4.592, 20.946], [3.609, 5.95, 24.578], [4.544, 2.444, 18.756], [8.857, 8.352, 22.569], [5.36, 0.377, 22.761], [1.935, 3.612, 20.386], [3.106, 2.571, 16.56], [5.357, 5.627, 22.762], [4.156, 0.081, 17.237], [7.108, 9.763, 23.055], [6.079, 9.702, 15.484], [1.86, 7.098, 24.149], [5.56, 8.957, 20.028], [5.7, 3.638, 16.544], [7.308, 9.719, 17.284], [8.857, 0.376, 22.766], [7.0, 4.7, 20.965], [5.359, 1.848, 24.149], [9.63, 0.949, 18.701], [8.858, 1.848, 24.15], [5.357, 7.098, 24.151], [7.106, 5.951, 24.575], [3.903, 7.324, 19.989], [6.507, 2.251, 18.488], [7.289, 9.587, 21.017], [0.109, 0.701, 24.576], [1.859, 1.85, 24.149], [0.05, 4.234, 20.821], [3.789, 9.683, 20.914], [3.953, 4.173, 17.541], [7.106, 4.514, 23.05], [2.029, 9.67, 18.885], [0.109, 4.514, 23.05], [7.736, 2.25, 20.191], [8.745, 8.927, 18.784], [0.478, 7.397, 19.971], [8.658, 4.137, 20.058], [1.861, 5.628, 22.759], [0.17, 9.604, 17.876], [3.604, 8.391, 24.521], [8.857, 3.102, 22.567], [2.73, 1.155, 18.125], [6.674, 7.28, 20.371], [1.078, 0.724, 17.019], [1.342, 6.141, 14.696], [7.642, 7.914, 15.894], [1.049, 5.932, 16.961], [1.142, 8.105, 16.945], [3.325, 5.972, 16.814], [7.113, 5.638, 17.066], [6.134, 5.304, 11.063], [7.177, 8.814, 13.47], [8.336, 5.244, 14.944], [7.086, 1.273, 16.772], [3.694, 8.4, 16.456], [10.042, 5.24, 13.008], [9.535, 1.834, 16.532], [5.45, 7.363, 14.83], [9.188, 10.068, 16.48], [6.587, 8.358, 14.854], [8.051, 3.858, 12.832], [4.87, 1.447, 15.539], [9.095, 4.425, 13.932], [6.652, 0.229, 19.009]]}, "structure_after_r2SCAN": {"cell_angstrom": [10.5, 10.5, 30.0], "elements": "Si O O O O O O O O O Si Si O Si O O O O O Si O O Si Si Si O O Si O O O O O Si Si Si Si O O O Si O Si O O Si O Si O O O O O O O Si Si O O Si O Si Si O O Si O O O O O Si Hf Hf O Hf Hf O O O Hf O Hf O O O O O O O O O O O Hf Hf O O O O O O O O O O O Hf O O O Hf O Hf Hf O Hf O O Hf O Hf Hf O O Hf O O Hf O O Hf Hf O Hf O O O Hf O Hf O O Hf O O O O La O O La La O O O La O La O O P O La P O", "tags": "0100100000001111101000011001101000111101010101101010101100100110000111101112121222122222222111221122211212211212121112121222111221112121111212211111111111111111111111", "positions_angstrom": [[1.001, 0.464, 6.418], [0.684, 9.051, 10.101], [0.733, 9.462, 5.791], [10.414, 1.648, 6.076], [2.977, 9.712, 11.859], [9.079, 9.995, 8.755], [3.467, 5.588, 7.63], [7.79, 6.24, 5.43], [2.524, 7.428, 5.805], [0.857, 7.606, 7.743], [3.625, 1.691, 6.882], [9.263, 5.832, 6.012], [9.273, 1.615, 12.366], [2.72, 0.096, 13.18], [6.35, 2.139, 12.485], [10.162, 3.348, 14.048], [7.366, 6.885, 12.169], [1.061, 4.887, 7.979], [1.225, 0.717, 12.936], [0.24, 6.236, 8.372], [2.949, 3.075, 7.368], [9.174, 3.035, 8.109], [0.988, 7.881, 6.14], [0.974, 6.134, 13.131], [2.488, 3.969, 11.429], [4.939, 6.402, 5.482], [7.831, 2.153, 6.052], [0.366, 1.565, 11.868], [0.415, 6.466, 9.965], [4.55, 7.909, 7.562], [4.762, 1.484, 10.455], [6.599, 3.22, 8.109], [0.977, 0.293, 8.024], [2.572, 4.368, 8.242], [7.933, 2.406, 11.946], [0.095, 10.31, 9.296], [1.217, 7.675, 10.729], [7.413, 9.178, 10.676], [10.41, 6.859, 5.42], [5.159, 8.291, 12.038], [3.802, 6.824, 6.597], [7.798, 2.328, 10.352], [9.294, 2.764, 6.486], [7.884, 4.784, 9.819], [5.089, 1.95, 6.214], [6.808, 8.352, 11.946], [2.786, 4.203, 9.845], [7.906, 3.385, 9.087], [1.294, 2.904, 11.632], [3.947, 0.714, 8.115], [3.933, 1.292, 13.068], [9.305, 6.053, 7.637], [0.181, 1.006, 10.369], [6.349, 5.993, 7.592], [2.132, 5.25, 12.329], [4.782, 2.053, 11.93], [7.565, 9.588, 9.086], [6.233, 4.165, 5.655], [2.847, 7.53, 10.562], [6.339, 5.727, 5.985], [6.504, 0.295, 8.86], [4.954, 0.369, 9.286], [3.91, 8.658, 11.067], [2.498, 0.951, 5.97], [7.126, 8.416, 8.067], [6.422, 2.822, 6.522], [9.533, 4.225, 5.76], [0.918, 7.544, 12.317], [5.622, 7.002, 9.818], [4.065, 3.542, 11.913], [4.516, 9.44, 9.811], [5.906, 7.376, 8.297], [2.49, 9.31, 20.102], [9.055, 1.24, 20.097], [8.301, 4.428, 17.89], [9.192, 7.996, 23.834], [5.574, 6.632, 20.097], [2.189, 9.25, 22.249], [2.222, 5.017, 18.201], [2.192, 1.275, 22.444], [3.941, 10.662, 22.733], [5.691, 9.25, 22.251], [9.218, 8.513, 20.058], [0.444, 6.846, 24.257], [3.941, 4.039, 24.204], [9.192, 6.523, 22.448], [0.441, 9.286, 24.206], [5.69, 3.999, 22.248], [7.437, 4.038, 24.204], [7.441, 9.288, 24.209], [3.943, 1.599, 24.258], [2.984, 9.93, 14.564], [2.397, 2.568, 19.592], [5.644, 6.009, 18.232], [3.942, 5.411, 22.733], [0.441, 10.66, 22.736], [9.164, 6.794, 18.983], [10.713, 10.674, 20.619], [0.442, 4.037, 24.202], [7.44, 1.598, 24.262], [2.192, 4.0, 22.248], [6.041, 9.323, 17.852], [3.946, 5.441, 20.606], [3.942, 6.848, 24.26], [4.843, 3.374, 18.33], [9.19, 9.25, 22.251], [5.693, 1.274, 22.444], [2.264, 4.386, 20.101], [3.316, 3.402, 16.217], [5.69, 6.525, 22.444], [4.426, 1.003, 16.844], [7.441, 10.661, 22.738], [6.366, 10.452, 15.239], [2.193, 7.995, 23.831], [5.853, 9.801, 19.835], [5.641, 4.778, 15.821], [7.513, 10.602, 17.067], [9.19, 1.274, 22.448], [7.276, 5.524, 20.614], [5.692, 2.746, 23.831], [9.928, 1.885, 18.497], [9.191, 2.746, 23.833], [5.691, 7.996, 23.834], [7.44, 6.849, 24.258], [4.191, 8.2, 19.741], [6.776, 3.011, 18.425], [7.642, 10.42, 20.726], [0.442, 1.598, 24.258], [2.192, 2.747, 23.831], [0.386, 5.049, 20.521], [4.077, 10.587, 20.601], [4.086, 5.07, 17.136], [7.44, 5.411, 22.733], [2.396, 10.449, 18.448], [0.442, 5.411, 22.732], [8.05, 3.025, 20.058], [9.021, 9.847, 18.569], [0.762, 8.338, 19.618], [8.962, 4.924, 19.814], [2.194, 6.525, 22.441], [0.404, 10.471, 17.598], [3.937, 9.289, 24.203], [9.19, 4.0, 22.249], [2.983, 2.012, 17.766], [7.004, 8.093, 20.086], [1.298, 1.598, 16.747], [1.075, 6.164, 14.698], [7.979, 8.684, 15.728], [1.024, 6.758, 16.976], [1.135, 8.914, 16.667], [3.315, 6.86, 16.654], [7.209, 6.311, 16.495], [6.201, 5.355, 11.133], [7.245, 9.238, 13.291], [8.577, 5.097, 14.844], [7.248, 2.19, 16.593], [3.855, 9.154, 16.495], [9.994, 5.461, 12.714], [9.749, 2.772, 16.355], [5.745, 7.983, 14.983], [9.367, 11.005, 16.285], [6.816, 9.042, 14.778], [8.094, 3.902, 12.663], [5.179, 2.422, 15.278], [9.251, 4.474, 13.634], [6.838, 1.048, 18.801]]}, "run_times": ["melt and quench of 2 cells with the learned potential PET-MAD, 64 runs (166 atoms): 2,518 to 6,995 s each on 4 vCPUs (AMD EPYC, Intel Xeon).", "r²SCAN relaxation, 128 runs (166 atoms): 120 to 967 s each on 16 vCPUs (AMD EPYC, Intel Xeon).", "HSE06 single point, 4 runs (166 atoms): 465 to 1,938 s each on 16 vCPUs (AMD EPYC, Intel Xeon)."]}